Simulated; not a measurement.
{"formula": "Sc5PdAl4", "space_group": "P4/mmm", "property": "electric field gradients and quadrupole couplings", "method": {"name": "r²SCAN", "program": "our DFT code", "known_error": "In our tests on 74 crystals, 83 quadrupole couplings of various elements lay typically 10% from the measured ones, and within 25% four times in five, though small ones can be far off."}, "notes": ["The gradients are for atoms at rest. Vzz is the tensor's principal value of largest size. A coupling is the size of eQVzz/h, for the isotope's tabulated quadrupole moment Q (Stone, IAEA, INDC(NDS)-0833, 2021). A site's number counts its element's sites in the structure's order.", "The gradient at Pd is what is left of large parts that cancel. In our repeats of gradients over 0.3 × 10²¹ V/m² that passed our other checks, our DFT code's and VASP's sizes differed by over a quarter at 3 of 36 sites of Pd and 12 of 55 of Pt."], "caution": "Some of these results are doubtful; see the notes after them.", "structure": {"cell": {"a": 3.369, "c": 16.683}, "sites": [["Sc", "1a", 0, 0, 0], ["Sc", "2g", 0, 0, 0.202], ["Sc", "2g", 0, 0, 0.4056], ["Pd", "1d", 0.5, 0.5, 0.5], ["Al", "2h", 0.5, 0.5, 0.1009], ["Al", "2h", 0.5, 0.5, 0.3032]], "relaxed_in": "r²SCAN", "starting_structure": "a calculated one from the Alexandria database"}, "values": {"sites": {"Sc1": {"Vzz_1e21_V_per_m2": 0.04}, "Sc2": {"Vzz_1e21_V_per_m2": -0.06, "asymmetry": 0.0, "isotope": "45Sc", "quadrupole_coupling_size_MHz": 0.304, "highest_NQR_line_MHz": 0.065}, "Sc3": {"Vzz_1e21_V_per_m2": 0.5, "asymmetry": 0.0, "isotope": "45Sc", "quadrupole_coupling_size_MHz": 2.64, "highest_NQR_line_MHz": 0.567}, "Pd": {"Vzz_1e21_V_per_m2": -3.97, "asymmetry": 0.0, "isotope": "105Pd", "quadrupole_coupling_size_MHz": 63.4, "highest_NQR_line_MHz": 19.0}, "Al1": {"Vzz_1e21_V_per_m2": 0.0}, "Al2": {"Vzz_1e21_V_per_m2": -0.1, "asymmetry": 0.0, "Vzz_axis": "along c", "isotope": "27Al", "quadrupole_coupling_size_MHz": 0.351, "highest_NQR_line_MHz": 0.105}}}, "ground_state": {"method": "r²SCAN", "program": "our DFT code", "energy_above_hull_meV_per_atom": 19, "magnetic_order": "none"}, "notes_on_the_results": {"notes": ["By Löwdin's projections, Al2's p orbital along the axis of Vzz holds 0.89 electrons, and the two across it 0.84 each on average. These counts move charge from anions to cations, so they compare only between sites with like neighbours, and to about 0.03 electron. In our tests an imbalance of under 0.2 electron followed the gradient poorly.", "At Al1, Vzz is under 0.005 in size, and is counted as zero.", "At Sc1, Sc2, Sc3 and Pd, a coarser mesh of k-points may change the gradient by up to a quarter, or by 0.04 × 10²¹ V/m² where it is small.", "At Sc1 the asymmetry comes out as 0.00, and 45Sc's coupling and highest NQR line as 0.204 and 0.044 MHz. Only Vzz is given as a value, and it shows only that the gradient is near zero, since in a metal so small a one may be mostly the k-mesh's noise."]}, "run_times": {"this_property": ["Our DFT code, r²SCAN single point with electric field gradients (10 atoms, 2,166 k-points): 12 s on 16 vCPUs (AMD EPYC).", "Our DFT code, r²SCAN single point with electric field gradients (10 atoms, 968 k-points): 28 s on 4 vCPUs (AMD EPYC).", "Our DFT code, r²SCAN single point (10 atoms, 484 k-points): 18 s on 4 vCPUs (AMD EPYC).", "Together these used 6.3 vCPU-minutes."]}}